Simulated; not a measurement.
{"material": "amorphous CaO on InAlAs₂", "family": "amorphous insulators on silicon, germanium and other cubic channels", "design": {"channel": "InAlAs2", "host": "Ca", "guest": null, "share": 0.3, "nitrogen": 0}, "what": "one periodic stack of partly crystallised CaO and InAlAs₂(001), with two interfaces", "formula": "Al24Ca77In24As40O89", "method": "A stack is periodic, with two abrupt interfaces on InAlAs₂(001), and has no native oxide, interlayer, hydrogen or fixed charge. Both of the channel's faces end in Al and In. The insulator has just enough extra anions to take the electrons of the faces' cut bonds. The channel is an unstrained, ordered cell of eight atoms, and not a random alloy. The insulator was melted and quenched between the faces by the learned potential PET-MAD, with every mass set to 25 u, under restraints that keep the channel whole, its back bonds free of anions, the anions apart and the film unpolarised. Then r²SCAN relaxed it for up to about eight steps at one k-point, with the channel's inner planes held, and lined up the two sides by the potentials at their atoms. The insulator's edges are medians over 6 cells of the glass alone, which PET-MAD quenched and r²SCAN relaxed. They are from PBE0 with 1/ε∞ of exact exchange, in one snapshot of PET-MAD's zero-point and 300 K vibrations. The channel's edges are HSE06's at r²SCAN's lattice, with the valence edge raised as spin–orbit coupling raises r²SCAN's. The code is our DFT code, but for the channel's lattice and spin–orbit shift and the glass's ε∞, which are VASP's.", "check_against_measurements": {"summary": "This method failed its check, against internal photoemission from one group on 12 channels and photoemission from seven groups on silicon. Between channels, a change in the insulator's conduction edge over the channel's valence edge was 0.68 eV off (root mean square), where 0.5 was allowed and predicting no change gives 0.70. A change of insulator was 0.69 eV off for electrons, against 0.64, and 0.87 for holes, against 0.92. Without silica, both were about twice as far off as predicting no change. Against internal photoemission, the conduction edges of insulators other than silica lay 0.5 eV too low on silicon, on average, and 0.5 eV too high on germanium. Barriers for holes were 0.7 eV too high on average, and Al₂O₃'s and HfO₂'s on silicon 0.9 to 2.3 eV too high. Nine of the alloy channels weren't compared, SiGe among them. The channel's gap, which the barrier for electrons subtracts, is unchecked, as are the density, the permittivity and the bonds.", "properties": {}}, "caveats": ["The potential feels no long-range field, and it sets where the ions near the interface end up, and so the interface's dipole. Melting eight pairs again in r²SCAN moved their mean barriers by up to 0.7 eV, and the standard errors leave that out.", "A stack has a gap if r²SCAN gives it over 0.3 eV at its one k-point. The others are averaged in, and the mean is unsound if they are the majority.", "By our own rule, a cell is partly crystallised if its cations' strongest Bragg peak is over half a perfect crystal's. Glassy ones have 0.15 to 0.4 of it, and some lie between.", "The hybrid's gaps of these glasses can miss those of real films by about 2 eV either way. Silica's is 9.9 eV against a measured 8.9 (Afanas'ev and Stesmans, 2000)."], "this_stack": {"electron_barrier_ev": 1.364, "hole_barrier_ev": 2.042, "r2scan_gap_at_one_k_point_ev": 1.406}, "mean_of_all_stacks": {"electron_barrier_ev": 1.301, "hole_barrier_ev": 2.106, "percent_with_a_gap": 100.0}, "partly_crystallised": true, "strongest_bragg_peak_of_the_cations": 0.509, "mean_atom_of_the_channel_faces": {"bonds_to_insulator_anions": 2.062, "bonds_to_insulator_cations": 0.188, "bonds_along_the_face": 0.0, "share_with_under_four_bonds": 0.0}, "largest_force_left_ev_angstrom": 0.058, "quench_ps": 13.8, "structure_from_learned_potential": {"lattice_angstrom": [[11.771, 0.0, 0.0], [0.0, 11.771, 0.0], [0.0, 0.0, 39.087]], "sites_fractional": [["Al", 0.0658, 0.0168, 0.4038], ["In", 0.2437, 0.241, 0.3824], ["Al", 0.0265, 0.5296, 0.3808], ["In", 0.2464, 0.736, 0.3763], ["Al", 0.5376, 0.018, 0.3775], ["In", 0.753, 0.2428, 0.3719], ["Al", 0.5139, 0.5066, 0.3791], ["In", 0.7213, 0.7187, 0.3697], ["As", 0.1203, 0.3814, 0.3437], ["As", 0.388, 0.123, 0.3429], ["As", 0.1152, 0.8849, 0.346], ["As", 0.392, 0.6222, 0.3399], ["As", 0.6129, 0.3755, 0.3388], ["As", 0.9049, 0.1222, 0.3417], ["As", 0.6159, 0.877, 0.3365], ["As", 0.8939, 0.6258, 0.3387], ["Al", 0.0008, 0.2529, 0.303], ["In", 0.2489, 0.9984, 0.3033], ["Al", 0.006, 0.761, 0.3028], ["In", 0.2514, 0.4998, 0.3021], ["Al", 0.4984, 0.2484, 0.3018], ["In", 0.7623, 0.0122, 0.3017], ["Al", 0.4974, 0.7499, 0.3005], ["In", 0.7509, 0.4985, 0.3009], ["As", 0.1142, 0.125, 0.2635], ["As", 0.3858, 0.375, 0.2635], ["As", 0.1142, 0.625, 0.2635], ["As", 0.3858, 0.875, 0.2635], ["As", 0.6142, 0.125, 0.2635], ["As", 0.8858, 0.375, 0.2635], ["As", 0.6142, 0.625, 0.2635], ["As", 0.8858, 0.875, 0.2635], ["Al", 0.0, 0.0, 0.2259], ["In", 0.25, 0.25, 0.2259], ["Al", 0.0, 0.5, 0.2259], ["In", 0.25, 0.75, 0.2259], ["Al", 0.5, 0.0, 0.2259], ["In", 0.75, 0.25, 0.2259], ["Al", 0.5, 0.5, 0.2259], ["In", 0.75, 0.75, 0.2259], ["As", 0.1142, 0.375, 0.1882], ["As", 0.3858, 0.125, 0.1882], ["As", 0.1142, 0.875, 0.1882], ["As", 0.3858, 0.625, 0.1882], ["As", 0.6142, 0.375, 0.1882], ["As", 0.8858, 0.125, 0.1882], ["As", 0.6142, 0.875, 0.1882], ["As", 0.8858, 0.625, 0.1882], ["Al", 0.0, 0.25, 0.1506], ["In", 0.25, 0.0, 0.1506], ["Al", 0.0, 0.75, 0.1506], ["In", 0.25, 0.5, 0.1506], ["Al", 0.5, 0.25, 0.1506], ["In", 0.75, 0.0, 0.1506], ["Al", 0.5, 0.75, 0.1506], ["In", 0.75, 0.5, 0.1506], ["As", 0.1142, 0.125, 0.1129], ["As", 0.3858, 0.375, 0.1129], ["As", 0.1142, 0.625, 0.1129], ["As", 0.3858, 0.875, 0.1129], ["As", 0.6142, 0.125, 0.1129], ["As", 0.8858, 0.375, 0.1129], ["As", 0.6142, 0.625, 0.1129], ["As", 0.8858, 0.875, 0.1129], ["Al", 0.9942, 0.9989, 0.0749], ["In", 0.249, 0.2546, 0.0746], ["Al", 0.0072, 0.4934, 0.0756], ["In", 0.2484, 0.75, 0.0745], ["Al", 0.4976, 0.0008, 0.076], ["In", 0.7467, 0.2528, 0.0749], ["Al", 0.501, 0.5013, 0.0737], ["In", 0.7484, 0.7506, 0.0741], ["As", 0.1148, 0.37, 0.0341], ["As", 0.3848, 0.1274, 0.0379], ["As", 0.0997, 0.8666, 0.0365], ["As", 0.3794, 0.6212, 0.036], ["As", 0.617, 0.3775, 0.0336], ["As", 0.8766, 0.1202, 0.0379], ["As", 0.6038, 0.876, 0.0377], ["As", 0.8927, 0.6159, 0.0392], ["Al", 0.0016, 0.2288, 0.9985], ["In", 0.2324, 0.0076, 0.0054], ["Al", 0.0126, 0.7178, 0.9974], ["In", 0.2316, 0.5124, 0.9955], ["Al", 0.5105, 0.2323, 0.9978], ["In", 0.7127, 0.0273, 0.0012], ["Al", 0.4567, 0.7783, 0.0005], ["In", 0.8004, 0.4609, 0.0007], ["O", 0.3285, 0.213, 0.4283], ["Ca", 0.8581, 0.4939, 0.5348], ["O", 0.1088, 0.6389, 0.399], ["O", 0.7967, 0.3095, 0.5235], ["Ca", 0.7826, 0.4589, 0.719], ["Ca", 0.4085, 0.912, 0.7655], ["O", 0.303, 0.3126, 0.5131], ["O", 0.0208, 0.5707, 0.5267], ["O", 0.9685, 0.0821, 0.8062], ["O", 0.9058, 0.3233, 0.9777], ["Ca", 0.1772, 0.4649, 0.5187], ["O", 0.7349, 0.7553, 0.8999], ["O", 0.9442, 0.4835, 0.4148], ["Ca", 0.9629, 0.9744, 0.4707], ["Ca", 0.8062, 0.7194, 0.6851], ["O", 0.9324, 0.1557, 0.4691], ["O", 0.6812, 0.446, 0.6681], ["O", 0.8031, 0.3089, 0.6187], ["O", 0.4941, 0.5828, 0.6039], ["Ca", 0.1908, 0.773, 0.4592], ["O", 0.2442, 0.9759, 0.8404], ["Ca", 0.9723, 0.2517, 0.6024], ["O", 0.6067, 0.1305, 0.6185], ["O", 0.6065, 0.1428, 0.9769], ["Ca", 0.7156, 0.2537, 0.6652], ["Ca", 0.0464, 0.5489, 0.4619], ["O", 0.7731, 0.545, 0.9543], ["O", 0.3765, 0.1214, 0.5699], ["O", 0.8411, 0.7999, 0.5294], ["Ca", 0.8606, 0.9181, 0.7962], ["Ca", 0.9603, 0.9655, 0.9555], ["Ca", 0.8653, 0.5537, 0.8321], ["O", 0.3302, 0.5797, 0.6799], ["Ca", 0.8393, 0.7561, 0.5843], ["Ca", 0.3656, 0.4355, 0.4651], ["O", 0.7732, 0.1904, 0.8914], ["Ca", 0.1138, 0.5471, 0.6755], ["O", 0.6275, 0.7118, 0.6667], ["O", 0.5671, 0.2757, 0.4753], ["Ca", 0.2844, 0.978, 0.5304], ["O", 0.7669, 0.3003, 0.4226], ["Ca", 0.6393, 0.0501, 0.8177], ["O", 0.8814, 0.8796, 0.6616], ["Ca", 0.747, 0.9693, 0.4179], ["Ca", 0.7142, 0.2216, 0.5709], ["Ca", 0.3203, 0.5463, 0.6235], ["Ca", 0.5358, 0.5681, 0.692], ["O", 0.4734, 0.0335, 0.7241], ["Ca", 0.9577, 0.6, 0.9286], ["O", 0.3631, 0.877, 0.58], ["O", 0.6406, 0.2396, 0.8085], ["Ca", 0.155, 0.89, 0.8825], ["Ca", 0.8072, 0.3444, 0.9269], ["O", 0.5424, 0.7806, 0.4806], ["Ca", 0.6427, 0.4385, 0.7921], ["O", 0.5215, 0.9543, 0.4179], ["O", 0.9331, 0.9603, 0.4128], ["O", 0.3771, 0.0463, 0.4857], ["Ca", 0.0364, 0.0152, 0.5719], ["O", 0.4552, 0.8962, 0.6536], ["O", 0.7645, 0.2721, 0.7259], ["O", 0.0816, 0.1131, 0.9822], ["O", 0.2364, 0.9818, 0.754], ["Ca", 0.3863, 0.6852, 0.5057], ["O", 0.6365, 0.5446, 0.7448], ["O", 0.6828, 0.8761, 0.5909], ["O", 0.7679, 0.9544, 0.9562], ["Ca", 0.5853, 0.8681, 0.6981], ["O", 0.9977, 0.7542, 0.4646], ["Ca", 0.46, 0.1952, 0.517], ["Ca", 0.6752, 0.7681, 0.8438], ["Ca", 0.9051, 0.8097, 0.8774], ["O", 0.6078, 0.0723, 0.5327], ["O", 0.6954, 0.06, 0.6851], ["Ca", 0.7476, 0.7406, 0.4812], ["Ca", 0.556, 0.9683, 0.4821], ["O", 0.3546, 0.8793, 0.9863], ["Ca", 0.2053, 0.272, 0.6415], ["O", 0.751, 0.8195, 0.7316], ["O", 0.7522, 0.9794, 0.475], ["Ca", 0.7156, 0.0012, 0.9027], ["O", 0.0967, 0.1606, 0.4015], ["Ca", 0.4555, 0.8968, 0.9366], ["Ca", 0.0245, 0.7532, 0.5226], ["O", 0.5362, 0.7415, 0.9647], ["O", 0.2175, 0.8059, 0.5169], ["O", 0.829, 0.5653, 0.5922], ["Ca", 0.5466, 0.2092, 0.922], ["Ca", 0.6275, 0.4217, 0.5073], ["Ca", 0.7465, 0.1929, 0.4767], ["O", 0.1453, 0.9653, 0.4389], ["Ca", 0.5407, 0.7643, 0.6175], ["Ca", 0.7648, 0.0008, 0.627], ["O", 0.0569, 0.3495, 0.5605], ["Ca", 0.4564, 0.2453, 0.6058], ["O", 0.2058, 0.9061, 0.6676], ["Ca", 0.9716, 0.2841, 0.4292], ["O", 0.8592, 0.4788, 0.8873], ["Ca", 0.7173, 0.3305, 0.855], ["Ca", 0.9152, 0.0966, 0.8615], ["O", 0.2537, 0.571, 0.5641], ["Ca", 0.6513, 0.4802, 0.6082], ["O", 0.318, 0.5331, 0.9505], ["O", 0.2406, 0.5849, 0.4746], ["Ca", 0.7638, 0.9685, 0.5382], ["Ca", 0.3332, 0.9987, 0.4316], ["Ca", 0.1543, 0.0487, 0.7982], ["Ca", 0.2216, 0.7519, 0.5755], ["Ca", 0.5231, 0.9946, 0.5783], ["Ca", 0.5159, 0.7583, 0.4252], ["Ca", 0.7336, 0.7568, 0.9585], ["O", 0.8247, 0.3956, 0.8043], ["Ca", 0.3349, 0.771, 0.6845], ["O", 0.3294, 0.7956, 0.4196], ["O", 0.3247, 0.8307, 0.9024], ["O", 0.7612, 0.5452, 0.4843], ["O", 0.7761, 0.9625, 0.8484], ["Ca", 0.9533, 0.7703, 0.4104], ["Ca", 0.2905, 0.0004, 0.6218], ["Ca", 0.2822, 0.039, 0.7033], ["O", 0.9291, 0.7732, 0.9653], ["Ca", 0.0579, 0.8244, 0.6425], ["Ca", 0.6904, 0.5623, 0.8971], ["Ca", 0.4153, 0.466, 0.559], ["O", 0.6372, 0.1188, 0.3903], ["Ca", 0.6218, 0.7224, 0.7627], ["O", 0.8542, 0.7467, 0.8239], ["O", 0.3092, 0.3624, 0.604], ["O", 0.5706, 0.3533, 0.568], ["Ca", 0.0796, 0.52, 0.5875], ["O", 0.0825, 0.3568, 0.4737], ["O", 0.5374, 0.8771, 0.8129], ["O", 0.4663, 0.5184, 0.5068], ["O", 0.7489, 0.0435, 0.7688], ["O", 0.036, 0.8287, 0.5834], ["O", 0.9852, 0.9727, 0.8987], ["O", 0.1454, 0.6536, 0.6301], ["O", 0.617, 0.6001, 0.3951], ["O", 0.4461, 0.2993, 0.9643], ["O", 0.1226, 0.0981, 0.526], ["Ca", 0.4941, 0.4729, 0.9533], ["O", 0.0582, 0.4028, 0.6397], ["Ca", 0.8746, 0.4712, 0.6417], ["O", 0.1291, 0.1315, 0.6086], ["O", 0.8628, 0.0829, 0.5787], ["Ca", 0.8333, 0.9765, 0.7124], ["Ca", 0.5113, 0.0694, 0.6657], ["Ca", 0.2322, 0.6844, 0.9286], ["O", 0.7585, 0.7735, 0.4197], ["Ca", 0.6272, 0.1405, 0.7383], ["O", 0.6666, 0.5663, 0.8377], ["O", 0.1056, 0.6273, 0.9757], ["Ca", 0.5208, 0.257, 0.4217], ["Ca", 0.4113, 0.9258, 0.858], ["O", 0.5274, 0.0242, 0.897], ["O", 0.4576, 0.4347, 0.4129], ["Ca", 0.7567, 0.4917, 0.4294], ["Ca", 0.8346, 0.2215, 0.7797], ["Ca", 0.2046, 0.1929, 0.4748], ["O", 0.4689, 0.7694, 0.7314], ["O", 0.3457, 0.1541, 0.6569], ["Ca", 0.9832, 0.2517, 0.5148], ["O", 0.0669, 0.7164, 0.8969], ["O", 0.9243, 0.5667, 0.6901], ["Ca", 0.2195, 0.2345, 0.5617], ["O", 0.6152, 0.3867, 0.9104]]}, "structure_after_r2scan": {"lattice_angstrom": [[11.771, 0.0, 0.0], [0.0, 11.771, 0.0], [0.0, 0.0, 39.087]], "sites_fractional": [["Al", 0.0582, 0.0111, 0.4019], ["In", 0.2384, 0.236, 0.3816], ["Al", 0.0214, 0.5271, 0.3792], ["In", 0.2414, 0.7329, 0.3753], ["Al", 0.5333, 0.0137, 0.3763], ["In", 0.748, 0.2382, 0.3716], ["Al", 0.5088, 0.5013, 0.3779], ["In", 0.7172, 0.7138, 0.3692], ["As", 0.1184, 0.3779, 0.3431], ["As", 0.3859, 0.1226, 0.342], ["As", 0.1126, 0.8824, 0.3445], ["As", 0.3895, 0.6217, 0.3392], ["As", 0.6109, 0.3723, 0.3379], ["As", 0.9024, 0.1215, 0.3412], ["As", 0.6151, 0.874, 0.3359], ["As", 0.8905, 0.6252, 0.3376], ["Al", 0.9988, 0.2517, 0.3029], ["In", 0.2483, 0.9972, 0.3032], ["Al", 0.0046, 0.7593, 0.3025], ["In", 0.25, 0.4982, 0.3022], ["Al", 0.4969, 0.2467, 0.3014], ["In", 0.7611, 0.0107, 0.3019], ["Al", 0.4963, 0.7486, 0.3005], ["In", 0.7494, 0.4968, 0.3009], ["As", 0.1142, 0.125, 0.2635], ["As", 0.3858, 0.375, 0.2635], ["As", 0.1142, 0.625, 0.2635], ["As", 0.3858, 0.875, 0.2635], ["As", 0.6142, 0.125, 0.2635], ["As", 0.8858, 0.375, 0.2635], ["As", 0.6142, 0.625, 0.2635], ["As", 0.8858, 0.875, 0.2635], ["Al", 0.0, 0.0, 0.2259], ["In", 0.25, 0.25, 0.2259], ["Al", 0.0, 0.5, 0.2259], ["In", 0.25, 0.75, 0.2259], ["Al", 0.5, 0.0, 0.2259], ["In", 0.75, 0.25, 0.2259], ["Al", 0.5, 0.5, 0.2259], ["In", 0.75, 0.75, 0.2259], ["As", 0.1142, 0.375, 0.1882], ["As", 0.3858, 0.125, 0.1882], ["As", 0.1142, 0.875, 0.1882], ["As", 0.3858, 0.625, 0.1882], ["As", 0.6142, 0.375, 0.1882], ["As", 0.8858, 0.125, 0.1882], ["As", 0.6142, 0.875, 0.1882], ["As", 0.8858, 0.625, 0.1882], ["Al", 0.0, 0.25, 0.1506], ["In", 0.25, 0.0, 0.1506], ["Al", 0.0, 0.75, 0.1506], ["In", 0.25, 0.5, 0.1506], ["Al", 0.5, 0.25, 0.1506], ["In", 0.75, 0.0, 0.1506], ["Al", 0.5, 0.75, 0.1506], ["In", 0.75, 0.5, 0.1506], ["As", 0.1142, 0.125, 0.1129], ["As", 0.3858, 0.375, 0.1129], ["As", 0.1142, 0.625, 0.1129], ["As", 0.3858, 0.875, 0.1129], ["As", 0.6142, 0.125, 0.1129], ["As", 0.8858, 0.375, 0.1129], ["As", 0.6142, 0.625, 0.1129], ["As", 0.8858, 0.875, 0.1129], ["Al", 0.9936, 0.0016, 0.0755], ["In", 0.2492, 0.2539, 0.0745], ["Al", 0.0065, 0.4931, 0.0752], ["In", 0.2522, 0.7475, 0.0753], ["Al", 0.4976, 0.0013, 0.0755], ["In", 0.7476, 0.2527, 0.0744], ["Al", 0.5047, 0.4992, 0.0733], ["In", 0.7472, 0.7507, 0.0745], ["As", 0.1165, 0.3711, 0.0334], ["As", 0.386, 0.1285, 0.0368], ["As", 0.1043, 0.8705, 0.039], ["As", 0.3853, 0.6225, 0.0362], ["As", 0.6219, 0.3778, 0.0316], ["As", 0.8793, 0.1214, 0.037], ["As", 0.6039, 0.8752, 0.0374], ["As", 0.8896, 0.616, 0.0393], ["Al", 0.0063, 0.2284, 0.9973], ["In", 0.2336, 0.0068, 0.0052], ["Al", 0.015, 0.7265, 0.0017], ["In", 0.236, 0.5178, 0.9963], ["Al", 0.5131, 0.2322, 0.9963], ["In", 0.7166, 0.0238, 0.0009], ["Al", 0.46, 0.7774, 0.9993], ["In", 0.8087, 0.4613, 0.9976], ["O", 0.3219, 0.2072, 0.4274], ["Ca", 0.8495, 0.4861, 0.5331], ["O", 0.1038, 0.6367, 0.3969], ["O", 0.7887, 0.3002, 0.5213], ["Ca", 0.7877, 0.4521, 0.7213], ["Ca", 0.4072, 0.9214, 0.7671], ["O", 0.296, 0.3033, 0.5125], ["O", 0.0129, 0.5601, 0.5241], ["O", 0.981, 0.1043, 0.8086], ["O", 0.913, 0.3231, 0.9754], ["Ca", 0.1688, 0.4535, 0.5174], ["O", 0.7488, 0.7593, 0.8968], ["O", 0.94, 0.4787, 0.413], ["Ca", 0.9577, 0.967, 0.4695], ["Ca", 0.782, 0.6996, 0.6801], ["O", 0.9258, 0.1474, 0.4667], ["O", 0.6751, 0.437, 0.664], ["O", 0.7947, 0.3, 0.615], ["O", 0.4836, 0.5682, 0.6021], ["Ca", 0.1848, 0.7644, 0.4582], ["O", 0.2552, 0.9902, 0.8411], ["Ca", 0.9651, 0.2414, 0.6011], ["O", 0.5993, 0.1224, 0.6172], ["O", 0.6039, 0.1335, 0.977], ["Ca", 0.7129, 0.2464, 0.6626], ["Ca", 0.039, 0.5409, 0.4613], ["O", 0.8003, 0.5428, 0.9491], ["O", 0.3671, 0.1081, 0.5688], ["O", 0.8325, 0.7876, 0.5288], ["Ca", 0.8918, 0.9326, 0.7976], ["Ca", 0.963, 0.9675, 0.9556], ["Ca", 0.8669, 0.5562, 0.8214], ["O", 0.3185, 0.5638, 0.6782], ["Ca", 0.8306, 0.7476, 0.5842], ["Ca", 0.3571, 0.4264, 0.4632], ["O", 0.7699, 0.1917, 0.8933], ["Ca", 0.1027, 0.5343, 0.6739], ["O", 0.5979, 0.7009, 0.6655], ["O", 0.5598, 0.2631, 0.4741], ["Ca", 0.2774, 0.9672, 0.53], ["O", 0.7613, 0.296, 0.4219], ["Ca", 0.658, 0.0517, 0.814], ["O", 0.8674, 0.8562, 0.6567], ["Ca", 0.7399, 0.9616, 0.4174], ["Ca", 0.7066, 0.2101, 0.5687], ["Ca", 0.3092, 0.5315, 0.6218], ["Ca", 0.5267, 0.5422, 0.6871], ["O", 0.4775, 0.0319, 0.7235], ["Ca", 0.9856, 0.6218, 0.9346], ["O", 0.3588, 0.8598, 0.5799], ["O", 0.6684, 0.2439, 0.8065], ["Ca", 0.1678, 0.9104, 0.8847], ["Ca", 0.8223, 0.3551, 0.9238], ["O", 0.5348, 0.7727, 0.479], ["Ca", 0.6442, 0.4384, 0.7879], ["O", 0.5152, 0.9492, 0.4164], ["O", 0.9256, 0.9539, 0.4107], ["O", 0.3674, 0.0381, 0.4848], ["Ca", 0.0275, 0.0043, 0.5707], ["O", 0.4429, 0.8966, 0.6523], ["O", 0.7662, 0.2625, 0.7208], ["O", 0.0862, 0.1118, 0.9811], ["O", 0.2388, 0.0034, 0.756], ["Ca", 0.3803, 0.6751, 0.5042], ["O", 0.6191, 0.5326, 0.7398], ["O", 0.6706, 0.8642, 0.5897], ["O", 0.7704, 0.9526, 0.9553], ["Ca", 0.5698, 0.8607, 0.6966], ["O", 0.9924, 0.7484, 0.4639], ["Ca", 0.4536, 0.1865, 0.5168], ["Ca", 0.6931, 0.7794, 0.8391], ["Ca", 0.9226, 0.8121, 0.8761], ["O", 0.598, 0.0606, 0.5317], ["O", 0.6942, 0.0449, 0.6826], ["Ca", 0.7394, 0.732, 0.4805], ["Ca", 0.5474, 0.961, 0.4812], ["O", 0.3482, 0.8685, 0.9844], ["Ca", 0.1965, 0.2582, 0.6409], ["O", 0.73, 0.8014, 0.7262], ["O", 0.7448, 0.9706, 0.4743], ["Ca", 0.7266, 0.9949, 0.901], ["O", 0.091, 0.1545, 0.3991], ["Ca", 0.4673, 0.9187, 0.9394], ["Ca", 0.016, 0.7432, 0.5218], ["O", 0.542, 0.7503, 0.9631], ["O", 0.2122, 0.795, 0.5155], ["O", 0.8212, 0.5566, 0.5904], ["Ca", 0.572, 0.208, 0.9219], ["Ca", 0.6198, 0.4109, 0.5052], ["Ca", 0.7402, 0.1839, 0.4751], ["O", 0.1379, 0.9566, 0.4363], ["Ca", 0.5218, 0.7548, 0.6151], ["Ca", 0.7547, 0.9888, 0.6254], ["O", 0.049, 0.3372, 0.5587], ["Ca", 0.4475, 0.2342, 0.604], ["O", 0.1972, 0.8883, 0.6682], ["Ca", 0.9663, 0.2781, 0.428], ["O", 0.8509, 0.455, 0.8741], ["Ca", 0.7115, 0.3282, 0.8569], ["Ca", 0.9201, 0.109, 0.8628], ["O", 0.2439, 0.5572, 0.5626], ["Ca", 0.6432, 0.4673, 0.6047], ["O", 0.3168, 0.5437, 0.9503], ["O", 0.233, 0.5749, 0.4727], ["Ca", 0.7531, 0.9554, 0.5374], ["Ca", 0.3262, 0.9918, 0.4305], ["Ca", 0.1687, 0.0777, 0.8006], ["Ca", 0.2144, 0.7385, 0.5736], ["Ca", 0.5146, 0.985, 0.5781], ["Ca", 0.5092, 0.7521, 0.4236], ["Ca", 0.7388, 0.757, 0.9561], ["O", 0.8305, 0.4271, 0.7805], ["Ca", 0.3295, 0.7544, 0.6846], ["O", 0.3237, 0.7907, 0.4187], ["O", 0.3361, 0.8558, 0.905], ["O", 0.7536, 0.537, 0.4828], ["O", 0.7911, 0.968, 0.8463], ["Ca", 0.9489, 0.7649, 0.4101], ["Ca", 0.2841, 0.9842, 0.6224], ["Ca", 0.2827, 0.0242, 0.7027], ["O", 0.9333, 0.777, 0.968], ["Ca", 0.0494, 0.8069, 0.6411], ["Ca", 0.7073, 0.5665, 0.8909], ["Ca", 0.405, 0.4535, 0.5568], ["O", 0.6336, 0.1132, 0.3892], ["Ca", 0.6044, 0.7075, 0.7587], ["O", 0.8783, 0.7525, 0.8227], ["O", 0.2994, 0.3481, 0.6027], ["O", 0.5591, 0.3384, 0.5646], ["Ca", 0.0687, 0.5076, 0.586], ["O", 0.0757, 0.3479, 0.4724], ["O", 0.5441, 0.8926, 0.8135], ["O", 0.4588, 0.508, 0.5049], ["O", 0.7728, 0.0363, 0.7658], ["O", 0.0317, 0.818, 0.5817], ["O", 0.9874, 0.9809, 0.8986], ["O", 0.134, 0.6376, 0.6278], ["O", 0.6119, 0.595, 0.3938], ["O", 0.4565, 0.2982, 0.9613], ["O", 0.1141, 0.0863, 0.5243], ["Ca", 0.488, 0.4713, 0.9475], ["O", 0.0484, 0.3887, 0.6383], ["Ca", 0.8644, 0.4602, 0.6399], ["O", 0.1202, 0.1195, 0.6074], ["O", 0.853, 0.07, 0.5767], ["Ca", 0.8279, 0.9489, 0.7093], ["Ca", 0.5059, 0.0669, 0.6651], ["Ca", 0.2521, 0.7177, 0.9369], ["O", 0.7546, 0.7661, 0.419], ["Ca", 0.642, 0.1254, 0.7344], ["O", 0.6744, 0.5799, 0.8299], ["O", 0.1134, 0.6407, 0.9798], ["Ca", 0.5147, 0.2499, 0.4204], ["Ca", 0.4233, 0.9391, 0.859], ["O", 0.5411, 0.0315, 0.8973], ["O", 0.4519, 0.4279, 0.4113], ["Ca", 0.7516, 0.4872, 0.4279], ["Ca", 0.8433, 0.2309, 0.7751], ["Ca", 0.1998, 0.1838, 0.4745], ["O", 0.4478, 0.7755, 0.7326], ["O", 0.3364, 0.142, 0.6563], ["Ca", 0.9748, 0.2417, 0.5132], ["O", 0.0856, 0.7383, 0.9026], ["O", 0.9145, 0.5591, 0.6872], ["Ca", 0.2107, 0.2223, 0.561], ["O", 0.6197, 0.3965, 0.9066]]}, "definitions": "The barrier for holes is the channel's valence edge less the insulator's, and that for electrons is the insulator's conduction edge less the channel's. By our own rule, the glass's valence edge passes over one filled level for every 20 anions, which in oxides usually puts it 0.2 to 0.7 eV under the highest, and with nitrogen can put it further. Its conduction edge passes over up to as many empty levels that are spread over fewer than ten atoms.", "run_times": ["r²SCAN and HSE06 on the channel's crystal in our DFT code (8 atoms): 322 s on 16 vCPUs (Intel Xeon).", "melt, quench and vibrations of the glass with PET-MAD, 6 runs (112 atoms): 1,870 to 2,284 s each on 4 vCPUs (AMD EPYC).", "r²SCAN relaxation of the glass in our DFT code, 6 runs (112 atoms): 133 to 741 s each on 16 vCPUs (AMD EPYC).", "levels of the glass in our DFT code, once with HSE06 and twice with dielectric-dependent PBE0, 6 runs (112 atoms): 326 to 710 s each on 16 vCPUs (AMD EPYC, Intel Xeon).", "melt and quench of the insulator on the channel with PET-MAD, 10 runs (254 atoms): 543 to 1,262 s each on 16 vCPUs (AMD EPYC, Intel Xeon).", "r²SCAN relaxation of the stack in our DFT code, 10 runs (254 atoms): 312 to 1,123 s each on 16 vCPUs (AMD EPYC, Intel Xeon)."]}